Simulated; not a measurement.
{"formula": "Sr2InSi2", "space_group": "P4/mbm", "property": "plasma frequency and Fermi velocity", "method": {"name": "r²SCAN", "program": "The DFT code and BoltzTraP2 26.3.1", "known_error": "In our tests on 28 metals, its plasma frequencies missed the measured ones by 13% in the median and were mostly too high, most of all in the magnets Fe and FeSn, at 1.7 and 2.6 times the measured."}, "notes": ["BoltzTraP2 interpolated the bands from 210 irreducible k-points. The sums over the Fermi surface are at 300 K, without spin–orbit coupling. The plasma frequency is Drude's, unscreened. All electrons are taken to have one mean free path λ, which isn't calculated. Correlations that make electrons heavier are left out."], "structure": {"cell": {"a": 7.431, "c": 4.804}, "sites": [["Sr", "4g", 0.1782, 0.6782, 0], ["In", "2b", 0, 0, 0.5], ["Si", "4h", 0.3875, 0.8875, 0.5]], "relaxed_in": "r²SCAN", "starting_structure": "a calculated one from the Alexandria database"}, "values": {"plasma_frequency_eV": 3.39, "rms_fermi_velocity_1e5_m_per_s": 5.73, "resistivity_times_mean_free_path_1e-16_ohm_m2": 26.6, "lowest_plasma_frequency_eV": 2.58, "highest_plasma_frequency_eV": 3.72, "resistivity_times_mean_free_path_along_best_axis_1e-16_ohm_m2": 25.1, "resistivity_times_mean_free_path_along_worst_axis_1e-16_ohm_m2": 30.3}, "ground_state": {"method": "r²SCAN", "program": "dft", "energy_above_hull_meV_per_atom": 95, "magnetic_order": "none"}, "notes_on_the_results": {"notes": ["The plasma frequency is 3.72 eV in the ab plane and 2.58 along c, with a root mean square of 3.39. On their own k-mesh, these sums have 0.35 states per eV and atom at the Fermi level.", "The resistivity times λ is 25.1 × 10⁻¹⁶ Ω m² in the ab plane and 30.3 along c, with a harmonic mean of 26.6."]}, "run_times": {"this_property": ["r²SCAN single point with band energies (10 atoms, 160 k-points, bands at 42 k-points): 25 s on 4 vCPUs (Intel Xeon).", "r²SCAN single point with band energies, 4 runs (10 atoms, 160 k-points): from 7 s (bands at 90 k-points) to 33 s (bands at 320 k-points) on 16 vCPUs (Intel Xeon), summing to 76 s.", "BoltzTraP2, band interpolation and Boltzmann transport, 3 runs (10 atoms, 7 bands): from 4 s (210 irreducible k-points) to 7 s (90 irreducible k-points) on 4 vCPUs (AMD EPYC), summing to 17 s.", "Together these used 23 vCPU-minutes."]}}